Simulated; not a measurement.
{"formula": "Sc4FeAu", "space_group": "C2/c", "property": "magnetic ground state among collinear orders", "method": {"name": "r²SCAN", "program": "dft", "known_error": "On metals of V to Ni other than oxides and halides in our tests, it told rightly whether a magnet has a net moment or is an antiferromagnet in 82 of 96, made strong magnets' net moments 14% too large on average, and gave moments to 13 of 22 that have no magnetic order. Its competing phases and elements may have used any of our builds. Put on one zero, their energies agreed within 0.13 meV per atom in nine of ten, but about one magnetic run in fifty ended in another state."}, "notes": ["The moments are spins alone, and a site's is that within a sphere whose radius is about 0.4 of its atom's shortest bond.", "A label such as Sc1 counts that element's sites, in the structure's order.", "The values with spin–orbit coupling rest on a further run, with no atom moved and the spins started along c. All the others leave it out.", "r²SCAN puts the magnetic metals Cr, Fe and Co too low in energy beside many of their compounds, so one that has been made can seem unstable, most of all where that element is among its competing phases.", "Plain r²SCAN's moments in the antiferromagnetic metals that we tested were about right where the measured ones are large, but 1 to 2 μB too high where those are about 2 μB or less. Plain r²SCAN also gives moments, small or large, to many metals that have no magnetic order."], "caution": "Some of these results are doubtful; see the notes after them.", "values": {"magnetic_order": "antiferromagnetic", "kind_of_order_is_decided_in_this_method": true, "net_moment_μB_per_formula_unit": 0.0, "site_moments_μB": {"Sc1": [0.29, -0.29], "Sc2": [0.35, -0.35], "Fe": [1.76, -1.76]}, "with_spin_orbit": {"sizes_of_spin_moments_μB": {"Sc": 0.32, "Fe": 1.75}}, "without_it_on_the_same_k_points": {"sizes_of_spin_moments_μB": {"Sc": 0.32, "Fe": 1.76}}, "list_of_orders": [{"order": "the ground state's order (spins opposed in none of the Fe–Fe pairs at 2.77 Å and all at 7.07 Å)", "energy_meV_per_magnetic_atom": -30}, {"order": "spins opposed in none of the Fe–Fe pairs at 2.77 Å and half at 7.07 Å", "energy_meV_per_magnetic_atom": -25}, {"order": "parallel spins on Fe", "energy_meV_per_magnetic_atom": 0}, {"order": "spins opposed in half of the Fe–Fe pairs at 2.77 Å and all at 7.07 Å", "energy_meV_per_magnetic_atom": 44}, {"order": "spins opposed in all of the Fe–Fe pairs at 2.77 Å and all at 7.07 Å", "energy_meV_per_magnetic_atom": 90}]}, "structure": {"cell": {"a": 7.91, "b": 11.727, "c": 5.539, "beta": 106.05}, "sites": [["Sc", "8f", 0.1048, 0.1731, 0.0431], ["Sc", "8f", 0.2099, 0.4232, 0.3989], ["Fe", "4e", 0, 0.0012, 0.25], ["Au", "4e", 0, 0.63, 0.25]], "relaxed_in": "r²SCAN", "starting_structure": "a calculated one from the Alexandria database"}, "ground_state": {"method": "r²SCAN", "program": "dft", "energy_above_hull_meV_per_atom": 101}, "notes_on_the_results": {"notes": ["By their coarse meshes of k-points, the list's energies can be several meV off.", "Spins are parallel out to 5.54 Å, and opposed in all of the Fe–Fe pairs at 7.07 Å and in all at 7.16 Å. The spins form alternating (010) layers, 5.9 Å apart.", "This is the lowest state found from 17 collinear starts. The list's distances and energies, per Fe, are from rougher runs with fewer k-points, on the structure relaxed from parallel spins. With the two compared states relaxed and with the full k-points, this state lies 30 meV per Fe below the state whose large Fe spins are parallel. The list leaves out further states, from +49 up."]}}